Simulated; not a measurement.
{"formula": "WMo2Se4S2", "space_group": "P3m1", "property": "infrared spectrum", "method": {"name": "r²SCAN+rVV10, from the harmonic vibrations at Γ and the Born charges, with the response to a field in r²SCAN", "program": "dft", "known_error": "In our tests of r²SCAN on 200 measured infrared and Raman lines of 41 crystals, half of the frequencies were within 1.6% and nine in ten within 7%, soft ones worst, but no intensity was compared with a measurement."}, "notes": ["By symmetry, the optical modes are 8A1 + 8E, seen in both Raman and infrared spectra.", "Only a few kinds of bond are examined in naming a mode's motion, so it may also stretch others.", "The lines are at their harmonic, transverse frequencies. Stability away from Γ wasn't calculated. Intensities are areas, averaged over directions and for a mole of the formula as it's written. A relative one has the largest as 100. Brackets give the direction of the field that is absorbed. Only the main shares of the kinetic energy are given.", "The values leave out spin–orbit coupling."], "caution": "Some of these results are doubtful; see the notes after them.", "values": {"infrared_active_lines": 16, "strongest_line_cm-1": 291, "its_intensity_km_per_mol": 130, "total_intensity_km_per_mol": 200, "highest_polar_longitudinal_frequency_cm-1": 425, "lines": [{"frequency_cm-1": 5, "symmetry": "E (⊥ c)", "relative_intensity": 0, "raman_active": true, "kinetic_energy": "W 38%, Se 30%, Mo 18%"}, {"frequency_cm-1": 22, "symmetry": "E (⊥ c)", "relative_intensity": 0, "raman_active": true, "kinetic_energy": "Se 52%, Mo 32%"}, {"frequency_cm-1": 33, "symmetry": "A1 (∥ c)", "relative_intensity": 0, "raman_active": true, "kinetic_energy": "W 36%, Se 32%, Mo 20%"}, {"frequency_cm-1": 37, "symmetry": "A1 (∥ c)", "relative_intensity": 0, "raman_active": true, "kinetic_energy": "Se 50%, Mo 31%"}, {"frequency_cm-1": 170, "symmetry": "E (⊥ c)", "relative_intensity": 0, "raman_active": true, "kinetic_energy": "Se 100%"}, {"frequency_cm-1": 171, "symmetry": "E (⊥ c)", "relative_intensity": 0, "raman_active": true, "kinetic_energy": "Se 100%"}, {"frequency_cm-1": 245, "symmetry": "A1 (∥ c)", "relative_intensity": 0, "raman_active": true, "kinetic_energy": "Se 100%", "motion": "stretches Mo–Se"}, {"frequency_cm-1": 248, "symmetry": "A1 (∥ c)", "relative_intensity": 0, "raman_active": true, "kinetic_energy": "Se 100%", "motion": "stretches Mo–Se"}, {"frequency_cm-1": 287, "symmetry": "E (⊥ c)", "relative_intensity": 0, "raman_active": true, "kinetic_energy": "S 100%", "motion": "stretches W–S"}, {"frequency_cm-1": 291, "symmetry": "E (⊥ c)", "relative_intensity": 40, "raman_active": true, "kinetic_energy": "Mo 62%, Se 38%", "motion": "stretches Mo–Se"}, {"frequency_cm-1": 291, "symmetry": "E (⊥ c)", "relative_intensity": 100, "raman_active": true, "kinetic_energy": "Mo 62%, Se 38%", "motion": "stretches Mo–Se"}, {"frequency_cm-1": 342, "symmetry": "E (⊥ c)", "relative_intensity": 4, "raman_active": true, "kinetic_energy": "S 74%, W 26%", "motion": "stretches W–S"}, {"frequency_cm-1": 358, "symmetry": "A1 (∥ c)", "relative_intensity": 8, "raman_active": true, "kinetic_energy": "Mo 62%, Se 38%", "motion": "stretches Mo–Se"}, {"frequency_cm-1": 359, "symmetry": "A1 (∥ c)", "relative_intensity": 0, "raman_active": true, "kinetic_energy": "Mo 62%, Se 38%", "motion": "stretches Mo–Se"}, {"frequency_cm-1": 418, "symmetry": "A1 (∥ c)", "relative_intensity": 0, "raman_active": true, "kinetic_energy": "S 100%", "motion": "stretches W–S"}, {"frequency_cm-1": 425, "symmetry": "A1 (∥ c)", "relative_intensity": 2, "raman_active": true, "kinetic_energy": "S 75%, W 25%", "motion": "stretches W–S"}]}, "structure": {"cell": {"a": 3.255, "c": 19.965}, "sites": [["W", "1a", 0, 0, 0], ["Mo", "1a", 0, 0, 0.3498], ["Mo", "1b", "1/3", "2/3", 0.6801], ["Se", "1a", 0, 0, 0.5962], ["Se", "1a", 0, 0, 0.7639], ["Se", "1b", "1/3", "2/3", 0.2659], ["Se", "1b", "1/3", "2/3", 0.4337], ["S", "1b", "1/3", "2/3", 0.0769], ["S", "1b", "1/3", "2/3", 0.9231]], "relaxed_in": "r²SCAN+rVV10", "starting_structure": "a calculated one from the Alexandria database"}, "ground_state": {"method": "r²SCAN+rVV10", "program": "dft", "energy_above_hull_meV_per_atom": 21, "magnetic_order": "none"}, "notes_on_the_results": {"notes": ["The Born charges, as means over directions and each element's atoms, are −0.33 for W, −1.30 for Mo, 0.65 for Se and 0.17 for S. A line's dipole needn't follow from the mean Born charges, since their principal values run from −1.68 to −0.54 for Mo and from 0.26 to 0.84 for Se.", "The lowest vibration at Γ, at 5 cm⁻¹, is too near zero to tell whether the crystal would distort.", "In this method a strain lowers the structure's energy, so it is mechanically unstable, and these values are for it undistorted.", "The remaining notes are on the crystal's structure and ground state.", "At its size, the gap in r²SCAN+rVV10 is typically 20 to 40% too narrow, by our tests, and can be under half the real one."]}, "run_times": {"this_property": ["r²SCAN+rVV10 finite-difference Γ-point phonons with their ground state (9 atoms, 144 k-points): 86 s on 16 vCPUs (AMD EPYC).", "r²SCAN DFPT permittivity and Born charges with their ground state (9 atoms, 144 k-points, further k-points of its own for the field's response): 30 s on 16 vCPUs (AMD EPYC).", "Together these used 31 vCPU-minutes."]}}